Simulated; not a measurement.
{"material": "amorphous SiO₂/largely crystalline HfO₂ with an oxide layer of 50% Nb and 50% Sn", "family": "dipole layers between amorphous silica and largely crystalline hafnia", "design": {"dopant": "Sn", "codopant": "Nb", "share": 50}, "added_cations_1e14_per_cm2": {"Nb": 3.63, "Sn": 3.63}, "method": "Learned potentials made this structure. NEP89 quenched the two films, and PET-MAD relaxed them, and then, with every mass set to 25 u, melted the middle of the stack at 5000 K, held it at 3200 K for 4.5 ps, cooled it to 1400 K in 9 ps and then to 100 K, and relaxed it. r²SCAN at 500 eV (PAW, Γ point, dipole correction) then relaxed it for up to 12 steps, towards 0.12 eV/Å. Atoms tagged 0 stayed where the potentials put them, and those tagged 2 moved as one body. The undoped stacks' and crystalline oxides' values were calculated beforehand in the DFT code, with the same PAW files. A threshold shift is the vacuum step of a blank, which is the same stack with a layer of HfO₂, less this stack's.", "check_against_measurements": "This method missed its check: for six elements, differences between mean shifts were 0.32 V off, where 0.25 was allowed and predicting no change gives 0.44. That supports a large change's direction, and not its size. The other quantities are unchecked. No measured shift was compared for Nb. No measured shift was compared for Sn.", "limits": "There is no silicon channel, gate metal or fixed charge, and the layer was put at the interface by hand. The potentials have no explicit long-range electrostatics. PET-MAD's energies favour large dipoles more than r²SCAN's do, so it probably exaggerates differences between layers. The slab's free faces can set its gap. The melt's height is fixed by an assumed volume for each oxide, which the added thickness mostly repeats.", "note": "This is one small glass. Its step scatters from glass to glass by 0.6 to 1.2 V, depending on the layer, so only the mean of many is a prediction. A state's shares are as the DFT code divides it among the atoms, and another division would give other shares.", "zero_of_the_shifts": "The blank only adds HfO₂ to HfO₂, which should shift nothing, yet its vacuum step lies 0.26 ± 0.05 V from that of the stack with no layer, for an unknown cause. So the zero of these shifts is unsure by about that much, and those from the blank were mostly more negative than the measured ones. This layer's mean shift is negative from the blank and positive from the stack with no layer, so the calculation doesn't show which way it moves a threshold.", "threshold_shift_of_all_cells_V": {"mean": -0.095, "standard_error": 0.073, "cells": 119, "mean_from_the_stack_with_no_layer": 0.182}, "r2SCAN": {"vacuum_step_hafnia_less_silica_eV": -0.972, "slab_gap_eV": 3.07, "highest_filled_state_shares": {"O": 0.96, "Si": 0.0, "Hf": 0.04, "Nb": 0.0, "Sn": 0.0}, "lowest_empty_state_shares": {"O": 0.35, "Si": 0.01, "Hf": 0.03, "Nb": 0.59, "Sn": 0.02}, "threshold_shift_V": -0.424, "largest_force_left_eV_per_angstrom": 0.911, "dopants": {"Nb": {"effective_coordination_number": 4.27, "oxygen_bond_angstrom": 1.895, "share_of_its_oxygens_on_Si": 0.2, "share_of_its_oxygens_on_Hf": 0.53}, "Sn": {"effective_coordination_number": 5.05, "oxygen_bond_angstrom": 2.017, "share_of_its_oxygens_on_Si": 0.38, "share_of_its_oxygens_on_Hf": 0.57}}, "Si_O_Si_bridges": 39, "oxygens_on_one_Si": 18, "O_O_bonds": 0}, "structure_from_the_learned_potentials": {"cell_angstrom": [10.5, 10.5, 30.0], "elements": "O O Si O Si O O O O O Si Si O O O O O O O Si O O Si O O O O O Si O O O O Si O Si O Si O O Si O O O Si O O O Si O Si Si Si Si Si O O O O O O O O O Si Si Si Si O Si O Si O O O Hf O O O O O O O Hf Hf O O O O O Hf Hf O O O O O O Hf Hf O O Hf O Hf O O Hf Hf O Hf Hf O O Hf O Hf O O Hf O O O O O O Hf O Hf O O Hf O O O Hf O Hf Hf O O Hf Hf O O O Nb Sn O O Sn O O O Sn O O O O O O Nb O O O O O Nb Sn Nb", "tags": "11101100100001111100010011001010101110101001101101000000001100000111111121221212111222211121221111211111122112211222122221212222112211121122211211111111111111111111111111", "positions_angstrom": [[4.154, 2.775, 12.547], [10.132, 4.207, 9.472], [2.141, 0.567, 9.767], [2.556, 7.418, 8.952], [9.748, 1.975, 14.659], [4.072, 6.061, 14.726], [2.048, 0.667, 8.125], [3.734, 3.728, 6.192], [1.69, 9.534, 10.067], [0.396, 8.59, 7.908], [4.088, 7.032, 8.602], [5.14, 9.681, 7.073], [4.251, 5.845, 7.515], [6.013, 0.993, 13.501], [4.544, 9.827, 12.103], [3.644, 2.994, 20.327], [0.121, 7.416, 10.203], [1.057, 6.205, 12.263], [7.866, 5.01, 7.803], [4.957, 4.532, 6.876], [5.914, 10.472, 8.275], [8.189, 0.05, 9.656], [1.022, 4.642, 8.766], [4.654, 8.32, 7.812], [6.453, 1.675, 10.719], [6.385, 8.831, 10.428], [7.579, 8.41, 8.104], [7.849, 2.363, 8.542], [0.297, 9.423, 19.236], [9.134, 9.117, 6.031], [7.968, 5.921, 13.92], [1.551, 3.405, 7.854], [7.409, 4.389, 10.114], [1.189, 8.236, 9.256], [4.026, 7.1, 17.004], [10.168, 6.794, 11.647], [5.053, 7.386, 12.257], [7.139, 3.821, 8.622], [3.396, 5.343, 12.053], [9.204, 5.132, 5.66], [1.864, 4.984, 11.602], [6.347, 9.361, 5.998], [3.873, 10.435, 6.4], [2.013, 4.993, 9.984], [5.741, 8.787, 11.917], [7.524, 7.031, 5.917], [5.728, 4.952, 12.294], [1.156, 1.399, 10.804], [2.306, 0.413, 6.542], [3.627, 1.05, 10.108], [7.704, 5.474, 6.254], [7.001, 9.549, 9.098], [0.225, 5.644, 6.048], [2.143, 3.384, 6.312], [7.676, 8.526, 6.478], [5.615, 3.677, 8.093], [6.231, 4.824, 5.848], [2.024, 1.841, 5.808], [4.8, 6.382, 9.923], [8.912, 2.535, 10.942], [0.423, 7.21, 5.592], [0.58, 5.734, 7.641], [1.295, 9.807, 5.876], [1.266, 4.502, 5.483], [0.193, 8.676, 6.316], [4.838, 6.01, 11.488], [8.959, 4.153, 10.58], [7.89, 1.616, 10.017], [9.25, 5.435, 11.53], [4.834, 7.225, 15.578], [1.352, 3.582, 12.186], [1.134, 1.951, 12.334], [9.236, 6.845, 22.682], [8.567, 5.32, 16.564], [7.487, 9.597, 24.456], [5.739, 8.308, 24.076], [1.666, 7.12, 16.128], [2.241, 4.325, 22.493], [6.487, 3.969, 19.756], [3.99, 1.915, 24.515], [4.279, 4.118, 17.092], [2.224, 1.287, 13.339], [0.692, 4.82, 16.368], [9.243, 3.066, 24.081], [0.488, 0.481, 22.982], [5.744, 4.316, 22.496], [0.492, 1.915, 24.509], [4.607, 8.835, 15.256], [6.71, 6.139, 18.269], [6.802, 0.856, 20.447], [9.237, 8.309, 24.075], [9.514, 6.682, 20.314], [3.984, 9.599, 24.45], [7.488, 7.157, 24.503], [4.17, 0.605, 20.773], [1.086, 8.354, 18.223], [4.006, 5.654, 20.749], [0.488, 2.395, 15.642], [7.488, 5.726, 22.976], [8.388, 0.686, 17.29], [5.511, 8.104, 19.921], [6.887, 3.495, 16.899], [5.482, 9.972, 19.556], [9.106, 2.537, 17.937], [2.737, 1.318, 19.354], [3.986, 7.159, 24.502], [3.988, 4.354, 24.448], [0.567, 3.33, 17.785], [7.492, 7.843, 17.26], [0.484, 9.6, 24.447], [3.987, 5.728, 22.976], [7.924, 4.377, 18.37], [9.822, 5.034, 18.767], [7.492, 1.913, 24.517], [3.989, 0.481, 22.988], [0.49, 4.356, 24.444], [2.674, 8.806, 17.02], [5.742, 9.567, 22.498], [2.239, 6.847, 22.678], [5.743, 3.063, 24.083], [2.241, 1.595, 22.694], [3.692, 9.985, 18.384], [5.738, 6.841, 22.686], [7.363, 9.252, 15.53], [2.236, 9.571, 22.492], [9.241, 4.32, 22.493], [2.241, 3.067, 24.078], [5.742, 1.592, 22.701], [10.44, 6.6, 17.054], [7.634, 6.089, 20.835], [9.239, 1.595, 22.697], [7.49, 0.478, 22.989], [1.212, 2.865, 19.662], [4.311, 1.318, 15.614], [10.225, 8.494, 20.415], [2.237, 8.311, 24.072], [2.263, 2.097, 17.445], [5.567, 2.434, 20.66], [0.488, 5.73, 22.971], [7.493, 4.353, 24.451], [9.232, 9.57, 22.496], [2.273, 4.531, 20.293], [2.732, 5.332, 16.352], [0.489, 7.16, 24.498], [9.205, 7.691, 15.887], [9.703, 10.165, 18.284], [5.871, 10.414, 14.908], [8.223, 7.928, 14.111], [5.824, 3.768, 14.736], [6.574, 1.048, 16.293], [5.776, 6.169, 20.052], [5.096, 1.755, 18.577], [9.098, 0.744, 15.453], [1.982, 10.175, 15.887], [4.843, 1.19, 11.642], [0.659, 5.723, 20.879], [6.807, 9.012, 13.144], [2.925, 3.766, 14.871], [6.987, 9.622, 18.09], [1.263, 0.08, 19.826], [9.041, 7.39, 18.43], [4.388, 4.201, 13.622], [6.402, 6.86, 15.71], [2.112, 5.02, 18.344], [9.509, 7.904, 12.607], [10.231, 1.698, 13.15], [8.69, 3.226, 14.573], [7.591, 4.61, 15.111], [2.308, 1.553, 15.343], [5.191, 2.57, 16.892]]}, "structure_after_r2SCAN": {"cell_angstrom": [10.5, 10.5, 30.0], "elements": "O O Si O Si O O O O O Si Si O O O O O O O Si O O Si O O O O O Si O O O O Si O Si O Si O O Si O O O Si O O O Si O Si Si Si Si Si O O O O O O O O O Si Si Si Si O Si O Si O O O Hf O O O O O O O Hf Hf O O O O O Hf Hf O O O O O O Hf Hf O O Hf O Hf O O Hf Hf O Hf Hf O O Hf O Hf O O Hf O O O O O O Hf O Hf O O Hf O O O Hf O Hf Hf O O Hf Hf O O O Nb Sn O O Sn O O O Sn O O O O O O Nb O O O O O Nb Sn Nb", "tags": "11101100100001111100010011001010101110101001101101000000001100000111111121221212111222211121221111211111122112211222122221212222112211121122211211111111111111111111111111", "positions_angstrom": [[5.077, 3.098, 12.394], [10.144, 4.125, 9.412], [2.205, 0.487, 9.734], [2.556, 7.418, 8.952], [10.548, 1.889, 14.781], [4.915, 6.257, 14.627], [2.048, 0.667, 8.125], [3.734, 3.728, 6.192], [1.586, 9.538, 10.102], [0.396, 8.59, 7.908], [4.088, 7.032, 8.602], [5.14, 9.681, 7.073], [4.251, 5.845, 7.515], [7.432, 1.013, 13.392], [5.248, 10.278, 12.755], [4.661, 3.135, 20.185], [0.186, 7.267, 10.084], [1.219, 6.199, 12.216], [7.866, 5.01, 7.803], [4.957, 4.532, 6.876], [5.914, 10.472, 8.275], [8.246, 0.02, 9.591], [1.022, 4.642, 8.766], [4.654, 8.32, 7.812], [6.45, 1.56, 10.62], [6.326, 8.978, 10.471], [7.579, 8.41, 8.104], [7.849, 2.363, 8.542], [1.252, 9.648, 19.062], [9.134, 9.117, 6.031], [8.623, 5.845, 13.824], [1.551, 3.405, 7.854], [7.45, 4.356, 10.125], [1.189, 8.236, 9.256], [4.871, 7.199, 16.95], [10.316, 6.705, 11.555], [4.526, 7.902, 12.007], [7.139, 3.821, 8.622], [3.615, 5.358, 12.016], [9.204, 5.132, 5.66], [2.073, 4.987, 11.611], [6.347, 9.361, 5.998], [3.873, 10.435, 6.4], [2.054, 4.944, 9.981], [5.831, 8.908, 12.02], [7.524, 7.031, 5.917], [6.025, 5.717, 12.242], [1.422, 1.515, 10.74], [2.306, 0.413, 6.542], [3.763, 0.615, 10.136], [7.704, 5.474, 6.254], [7.001, 9.549, 9.098], [0.225, 5.644, 6.048], [2.143, 3.384, 6.312], [7.676, 8.526, 6.478], [5.615, 3.677, 8.093], [6.231, 4.824, 5.848], [2.024, 1.841, 5.808], [4.891, 6.453, 9.872], [8.945, 2.47, 10.939], [0.423, 7.21, 5.592], [0.58, 5.734, 7.641], [1.295, 9.807, 5.876], [1.266, 4.502, 5.483], [0.193, 8.676, 6.316], [4.786, 6.397, 11.47], [9.009, 4.078, 10.552], [7.916, 1.569, 9.994], [9.413, 5.342, 11.481], [5.656, 7.405, 15.531], [1.573, 3.605, 12.255], [1.587, 1.976, 12.276], [10.366, 6.923, 22.449], [9.498, 5.388, 16.393], [8.616, 9.676, 24.222], [6.869, 8.387, 23.842], [2.568, 7.336, 15.881], [3.371, 4.403, 22.259], [7.382, 4.176, 19.529], [5.12, 1.993, 24.281], [5.22, 4.314, 16.841], [3.03, 1.55, 12.951], [1.614, 5.032, 16.215], [10.372, 3.144, 23.847], [1.618, 0.559, 22.748], [6.874, 4.395, 22.262], [1.622, 1.993, 24.276], [5.328, 8.981, 15.274], [7.653, 6.359, 18.063], [7.833, 1.174, 19.628], [10.367, 8.388, 23.841], [10.605, 6.824, 20.089], [5.114, 9.677, 24.216], [8.618, 7.235, 24.269], [5.265, 0.743, 20.547], [1.889, 8.733, 17.832], [5.065, 5.792, 20.551], [1.339, 2.563, 15.52], [8.618, 5.804, 22.742], [9.066, 0.987, 17.654], [6.367, 8.265, 19.753], [7.815, 3.59, 16.81], [6.294, 10.078, 19.196], [10.047, 2.844, 17.995], [3.711, 1.548, 19.136], [5.115, 7.237, 24.268], [5.118, 4.432, 24.214], [1.488, 3.563, 17.669], [8.434, 8.004, 17.056], [1.614, 9.678, 24.213], [5.116, 5.806, 22.742], [8.903, 4.601, 18.233], [10.828, 5.296, 18.566], [8.622, 1.991, 24.283], [5.119, 0.559, 22.754], [1.62, 4.434, 24.21], [3.549, 9.062, 16.65], [6.872, 9.646, 22.264], [3.369, 6.926, 22.444], [6.872, 3.141, 23.849], [3.371, 1.673, 22.46], [4.569, 10.147, 18.099], [6.868, 6.919, 22.452], [8.153, 9.394, 15.218], [3.366, 9.649, 22.258], [10.37, 4.398, 22.259], [3.371, 3.145, 23.845], [6.871, 1.67, 22.467], [11.319, 6.844, 16.762], [8.707, 6.198, 20.561], [10.369, 1.674, 22.463], [8.62, 0.556, 22.755], [2.229, 3.05, 19.501], [5.191, 1.613, 15.231], [11.423, 8.57, 20.21], [3.367, 8.389, 23.838], [3.189, 2.31, 17.24], [6.566, 2.586, 20.388], [1.617, 5.808, 22.737], [8.623, 4.432, 24.217], [10.362, 9.649, 22.262], [3.341, 4.701, 20.104], [3.624, 5.527, 16.232], [1.619, 7.238, 24.264], [9.982, 7.752, 15.593], [10.461, 10.454, 18.498], [6.741, 10.615, 14.667], [8.638, 7.866, 13.984], [6.687, 3.905, 14.577], [7.361, 1.146, 16.251], [6.805, 6.368, 19.869], [5.806, 1.957, 18.327], [9.934, 0.893, 15.845], [2.864, 10.475, 15.549], [4.811, 1.347, 11.622], [1.731, 5.833, 20.666], [6.984, 8.535, 13.074], [3.727, 3.948, 14.673], [7.852, 9.686, 17.879], [2.277, 0.267, 19.636], [10.004, 7.611, 18.217], [5.244, 4.482, 13.532], [7.232, 7.05, 15.579], [3.079, 5.161, 18.179], [9.744, 7.94, 12.393], [11.006, 1.357, 13.308], [9.557, 3.145, 14.422], [8.512, 4.52, 15.033], [3.187, 1.868, 15.134], [6.063, 2.718, 16.644]]}, "run_times": ["melt and quench of 2 cells with the learned potential PET-MAD, 64 runs (170 atoms): 2,131 to 8,545 s each on 4 vCPUs (AMD EPYC, Intel Xeon).", "r²SCAN relaxation, 128 runs (170 atoms): 104 to 881 s each on 16 vCPUs (AMD EPYC, Intel Xeon).", "HSE06 single point, 3 runs (170 atoms): 659 to 1,040 s each on 16 vCPUs (AMD EPYC, Intel Xeon)."]}